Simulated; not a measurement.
{"formula": "Mg(OH)2", "space_group": "P-3m1", "property": "the elastic constants, and the bulk, shear and Young's moduli, in a hybrid", "method": {"name": "small strains in a hybrid, starting from the crystal as relaxed in PBE0", "program": "dft", "run_in": "PBE0", "as_run": ["The DFT code strained the relaxed crystal in PBE0. Its stresses are corrected for a coarse k-mesh by runs of r²SCAN."], "by_quantity": ["bulk modulus: PBE0, Hill's mean"], "in_general": "The crystal is strained slightly along each independent direction, in the hybrid that relaxed it and its own magnetic order. Each cell's atoms are relaxed on a coarse k-mesh, and r²SCAN's change of stress on a fine one corrects for that, except in a magnetic or correlated insulator, or where a strain nearly closes r²SCAN's gap. The moduli are Hill's means at 0 K. The DFT code relaxes the crystal and each strained cell's atoms, and gives the stresses. Our own scripts combine them and fit the constants."}, "notes": ["The DFT code strained the relaxed crystal in PBE0. Its stresses are corrected for a coarse k-mesh by runs of r²SCAN."], "caution": "Some of these results are doubtful; see the notes after them.", "values": {"bulk_modulus_in_GPa": 45, "shear_modulus_in_GPa": 36, "Young's_modulus_in_GPa": 85}, "structure": {"cell": {"a": 3.15, "c": 4.777}, "sites": [["Mg", "1a", 0, 0, 0], ["O", "2d", "1/3", "2/3", 0.2167], ["H", "2d", "1/3", "2/3", 0.4169]], "relaxed_in": "PBE0", "starting_structure": "a measured one from the Crystallography Open Database"}, "notes_on_the_results": {"notes": ["Elastic constants in GPa (atoms relaxed under strains of about 1%, x along a and y in the plane of a and b): C₁₁ = 163, C₁₂ = 46.8, C₁₃ = 8.6, C₃₃ = 43.1, C₄₄ = 22.0, C₁₄ = 0.0.", "A polycrystal, by Hill's mean: bulk modulus 44.6 GPa, shear modulus 35.8 GPa, Young's modulus 84.8 GPa, Poisson's ratio 0.18. The crystal is so anisotropic that the mean is only a rough guide, since Reuss's and Voigt's bounds put the bulk modulus between 34.0 and 55.3 GPa.", "Held at the hybrid's lattice and not its own, and with its atoms relaxed, r²SCAN gives a bulk modulus of 45.3 GPa and a shear modulus of 36.8 GPa."]}, "run_times": {"this_calculation": ["r²SCAN relaxation in a fixed cell for the elastic constants, 5 runs (5 atoms, 450 k-points): from 4 s (3 steps) to 14 s (6 steps) on 4 vCPUs (AMD EPYC), summing to 51 s.", "PBE0 relaxation in a fixed cell for the elastic constants, 4 runs (5 atoms, 100 k-points, 1 step): 4 s each on 16 vCPUs (AMD EPYC), summing to 16 s.", "r²SCAN single point for the elastic constants, 8 runs (5 atoms): from 1 s (100 k-points) to 2 s (450 k-points) on 4 vCPUs (AMD EPYC), summing to 12 s.", "Together these used 8.5 vCPU-minutes."]}}